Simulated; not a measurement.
{"formula": "KZnPuCl6", "space_group": "P-31c", "property": "band gap", "method": {"name": "HSE06, without phonons or spin–orbit coupling", "program": "dft", "known_error": "We have no test on such magnets, and in our tests on four magnetic dioxides of actinides HSE06 missed the measured gap by 0.3 eV on average."}, "notes": ["The least direct gap is taken within one spin.", "HSE06's band edges were sought on its k-mesh, at points where the ground state's bands lie at or near their edges, and where its own levels pointed to a narrower gap. So a place that symmetry doesn't fix is usually taken from those bands, and is only rough.", "Spin–orbit coupling, which is left out, splits a partly filled f shell, and may change this gap markedly.", "Coordinates of k are in the reciprocal axes of the conventional cell.", "The remaining notes are on the crystal's structure and ground state.", "A partly filled 5f shell has several states in r²SCAN, and a calculation can end in one that is up to 0.1 eV per atom above the lowest, with another gap and another ranking of the magnetic orders.", "r²SCAN puts the filled 5f levels of plutonium too high and the empty ones too low, so the real gap may be much wider than r²SCAN's, as it was by 1.5 to 2 eV in our tests of three dioxides.", "r²SCAN+rVV10 can choose the wrong magnetic order, or give one to a crystal that really has none."], "caution": "The crystal's structure or ground state is in some doubt; see the notes after the results.", "structure": {"cell": {"a": 6.783, "c": 12.966}, "sites": [["K", "2b", 0, 0, 0], ["Zn", "2c", "1/3", "2/3", 0.25], ["Pu", "2d", "2/3", "1/3", 0.25], ["Cl", "12i", 0.0289, 0.3818, 0.1385]], "relaxed_in": "r²SCAN+rVV10", "starting_structure": "a calculated one from the Alexandria database"}, "values": {"band_gap_eV": 3.6, "gap_type": "indirect", "valence_top_at": "Γ", "conduction_bottom_at": "M", "least_direct_gap_eV": 3.66, "least_direct_gap_at": "near k = (0.33, 0, 0)", "band_gap_with_spin_orbit_eV": null}, "ground_state": {"method": "r²SCAN+rVV10", "program": "dft", "energy_above_hull_meV_per_atom": 67, "band_gap_eV": 1.09, "band_gap_with_spin_orbit_eV": 0.95, "magnetic_order": "ferromagnetic", "kind_of_order_is_decided_in_this_method": false}, "notes_on_the_results": {"notes": ["Both edges belong to the majority spin.", "HSE06 with spin–orbit coupling isn't set up here for magnets. The change that the coupling makes in r²SCAN+rVV10 would leave a gap of 3.46 eV, but what it does to this partly filled shell there needn't hold in HSE06.", "The remaining notes are on the crystal's structure and ground state.", "The ground state's moments on plutonium are the spins alone, without the orbital moments that spin–orbit coupling brings. The real moments on plutonium, and their order, may be quite different, or they may vanish.", "A distortion to a lower symmetry strains the crystal by up to 0.2% and shifts atoms by up to 0.02 Å, which is averaged out in the structure that is given."]}, "run_times": {"this_property": ["HSE06 single point with band energies (18 atoms, 18 k-points, bands at 4 k-points, spin-polarised): 8.6 min on 16 vCPUs (Intel Xeon).", "HSE06 single point with band energies (18 atoms, 18 k-points, bands at 4 k-points, spin-polarised): 6.5 min on 32 vCPUs (Intel Xeon).", "PBEsol+U single point, 2 runs (18 atoms, 9 k-points, spin-polarised): 26 to 66 s each on 4 vCPUs (Intel Xeon).", "PBEsol+U search for the lowest filling of the orbitals (18 atoms, 9 k-points, spin-polarised, light settings): 2.0 min on 4 vCPUs (Intel Xeon).", "Together these used 6.0 vCPU-hours."]}}